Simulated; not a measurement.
{"formula": "KBiHgS3", "space_group": "P2_1/m", "property": "relaxed structure and formation energy", "method": {"name": "r²SCAN+rVV10", "program": "dft"}, "notes": ["A learned potential took the relaxation's first steps, and DFT finished it. No distortion of lower symmetry was looked for, except any that an order of spins or orbitals brings, so the crystal may be unstable against one.", "The values with spin–orbit coupling rest on a further run, with no atom moved. All the others leave it out. In our tests on four compounds of Pb, formation energies lay 0.12 eV per atom below measured enthalpies on average without the coupling, and 0.03 below with it.", "The hull is built from a list of measured and predicted phases of these elements, in the same method. Most of those were relaxed by a learned potential and then loosely by DFT, which in a few left the potential's cell as it was.", "Without spin–orbit coupling, which lowers free atoms of Tl, Pb, Bi and Po, the cohesive energy is too high.", "A label such as S1 counts that element's sites, in the structure's order.", "Our list of phases has no other structure of this formula, so none was compared.", "Without spin–orbit coupling, the gap in r²SCAN+rVV10 of a compound of Pb, Bi or Po can be far wider than the real one, as it is in PbTe and Bi₂Te₃.", "With spin–orbit coupling a gap in r²SCAN+rVV10 is usually too narrow, so it needn't be nearer the real one than the gap without."], "values": {"formation_energy_eV_per_atom": -0.648, "energy_above_hull_meV_per_atom": 67, "cohesive_energy_eV_per_atom": 2.89, "band_gap_eV": 2.0, "gap_is_direct": false, "least_direct_gap_eV": 2.03, "density_g_per_cm3": 5.35, "volume_Å3_per_atom": 28.21, "magnetic_order": "none", "formation_energy_with_spin_orbit_eV_per_atom": -0.6, "band_gap_with_spin_orbit_eV": 1.4, "least_direct_gap_with_spin_orbit_eV": 1.44, "dimensions_of_bonding": 3, "is_polar": false, "nearest_neighbours_Å": {"Hg–S": 2.53, "Bi–S": 2.57, "K–S": 3.22}, "neighbours": {"K": "7 S at 3.22 to 3.34 Å", "Bi": "5 S (1 at 2.57, 2 at 2.81 and 2 at 2.89 Å) [BiS₅ square pyramid]", "Hg": "4 S (2 at 2.53, 1 at 2.54 and 1 at 2.83 Å) [HgS₄, with angles of 102, 103, 110 and 118°]", "S1": "1 Hg at 2.54 Å, 2 Bi at 2.81 Å and 3 K (1 at 3.29 and 2 at 3.34 Å)", "S2": "3 Bi (1 at 2.57 and 2 at 2.89 Å) and 2 K at 3.22 Å", "S3": "3 Hg (2 at 2.53 and 1 at 2.83 Å) and 2 K at 3.30 Å"}, "shortest_distances_of_other_pairs_Å": {"Hg–Hg": 3.34, "Bi–Hg": 3.54, "K–Hg": 3.8, "Bi–Bi": 3.94}, "lowest_mixture_of_other_formulas": [{"formula": "KBiS2", "space_group": "R-3m", "share_of_atoms": 0.667, "formation_energy_eV_per_atom": -0.952, "structure_is_from": "the Materials Project"}, {"formula": "HgS", "space_group": "P3_221", "share_of_atoms": 0.333, "formation_energy_eV_per_atom": -0.242, "structure_is_from": "the Materials Project"}], "energy_above_that_mixture_meV_per_atom": 67}, "structure": {"cell": {"a": 8.693, "b": 4.138, "c": 9.576, "beta": 100.64}, "sites": [["K", "2e", 0.174, 0.25, 0.2254], ["Bi", "2e", 0.6556, 0.25, 0.133], ["Hg", "2e", 0.116, 0.25, 0.6087], ["S", "2e", 0.1275, 0.25, 0.8761], ["S", "2e", 0.5753, 0.25, 0.8607], ["S", "2e", 0.7898, 0.25, 0.5022]], "relaxed_in": "r²SCAN+rVV10", "before_relaxation": {"source": "a calculated one from the Alexandria database", "space_group": "P2_1/m", "cell": {"a": 9.035, "b": 4.18, "c": 9.825, "beta": 100}, "sites": [["K", "2e", 0.1689, 0.25, 0.2184], ["Bi", "2e", 0.6481, 0.25, 0.1331], ["Hg", "2e", 0.1184, 0.25, 0.6065], ["S", "2e", 0.1429, 0.25, 0.8721], ["S", "2e", 0.579, 0.25, 0.8668], ["S", "2e", 0.8021, 0.25, 0.5121]]}}, "notes_on_the_results": {"notes": ["Through its 5 S, Bi shares edges with 4 Bi, and corners with 2 Hg. Through its 4 S, Hg shares edges with 2 Hg, and corners with 2 Bi and 2 Hg (Hg–S–Hg 110°). That count leaves out K.", "The formation energy is relative to bcc K, rhombohedral Bi, solid Hg and orthorhombic S₈.", "No moments survive from a start with parallel spins.", "The band gap is indirect, from the zone-boundary point k = (0, 0, 0.5) to the zone-boundary point k = (0.5, 0, −0.5). The least direct gap lies at the zone-boundary point k = (0.5, 0, −0.5). Here k is in the reciprocal axes of the conventional cell."], "on_the_method": {"known_error": "On compounds with a large volume per atom in our tests, it missed measured formation enthalpies by 0.06 eV per atom and volumes by 1.7% on average. Its competing phases and elements may have used any of our builds. Put on one zero, their energies agreed within 0.13 meV per atom in nine of ten, but about one magnetic run in fifty ended in another state."}}, "run_times": {"relaxation_and_ground_state": ["The learned potential PET-MAD, first guess at the structure, which DFT may not use (12 atoms): 9 s on 4 vCPUs (AMD EPYC).", "r²SCAN+rVV10 single point, 2 runs (12 atoms): 11 s (24 k-points) and 15 s (30 k-points, spin-polarised) on 4 vCPUs (Intel Xeon).", "r²SCAN+rVV10 single point (12 atoms, 120 k-points): 8 s on 16 vCPUs (AMD EPYC).", "r²SCAN+rVV10 relaxation (12 atoms, 30 k-points, 9 steps): 11 s on 16 vCPUs (AMD EPYC).", "r²SCAN+rVV10 single point with band energies, 2 runs (12 atoms, 30 k-points): 8 s (bands at 40 k-points) and 14 s (bands at 85 k-points) on 16 vCPUs (Intel Xeon).", "r²SCAN+rVV10+SOC single point with band energies, 2 runs (12 atoms, 24 k-points): 6 s (bands at 12 k-points) and 9 s (with a search for the band edges over many further k-points) on 16 vCPUs.", "Together these used 17 vCPU-minutes."]}}